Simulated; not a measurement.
{"formula": "Sr2InTaO6", "space_group": "C2/m", "property": "point defect", "of": {"defect": "Li on Sr's site"}, "method": {"name": "DD-RSH-CAM supercell at one k-point, with the atoms held where r²SCAN left them after a search in PBEsol, and corrected for its size", "program": "VASP 6.6.1, with our DFT code for the band gap and the permittivities, and pydefect 0.10.1 for the correction", "known_error": "Four deep acceptors' levels were 0.4 to 1.2 eV deeper than measured."}, "notes": ["Charges from +3 to −1 were calculated, in a supercell of 60 atoms whose images lie 9.9 Å apart. There, at one mean-value k-point, away from Γ, VASP relaxed 15 defect structures with PBEsol, and then, with r²SCAN, the best at each charge that the defect held. A relaxation stops, often at its first step in the second functional, once it is predicted to gain under 4 meV more in the first or 8 meV in the second, and that gain is counted. One that runs out of steps may have up to 50 meV left. The size correction (after Kumagai and Oba) uses a static permittivity of 18 to 32 by axis.", "Only the nearest neighbours are listed, so longer bonds may be left out.", "The remaining notes are on the crystal's structure and ground state.", "In a wide-gap oxide of Ti, V, Nb, Ta, Mo or W, the gap in r²SCAN is typically 0 to 15% below the measured edge of absorption, by our tests."], "caution": "Some of these results are doubtful; see the notes after them.", "structure": {"cell": {"a": 9.923, "b": 5.746, "c": 5.785, "beta": 125.39}, "sites": [["Sr", "4i", 0.2495, 0, 0.7412], ["In", "2a", 0, 0, 0], ["Ta", "2d", 0, 0.5, 0.5], ["O", "4i", 0.261, 0, 0.1848], ["O", "8j", 0.0415, 0.2585, 0.3029]], "relaxed_in": "r²SCAN", "starting_structure": "a calculated one from the Materials Project"}, "values": {"host_band_gap_eV": 7.11, "stable_charges": null, "transition_levels": [{"charges": "+2/0", "above_valence_band_eV": null, "below_conduction_band_eV": null}, {"charges": "0/-1", "above_valence_band_eV": 1.93, "below_conduction_band_eV": 5.18}]}, "ground_state": {"method": "r²SCAN", "program": "our DFT code", "energy_above_hull_meV_per_atom": 0, "magnetic_order": "none"}, "notes_on_the_results": {"notes": ["VASP then ran DD-RSH-CAM on four of the defect's structures and on the perfect cell, with the atoms held. Those are the states that were stable in r²SCAN or might become so, and the hybrid hasn't tested any other charge. The valence-band top is the perfect cell's highest level, moved by r²SCAN's step from its k-point to the true top, and the gap of 7.1 eV is DD-RSH-CAM's by our DFT code. These values leave out spin–orbit coupling, which narrows the ground state's gap by 0.02 eV. DD-RSH-CAM's share of exact exchange falls from 100% at short range to 24% at long range, which is the inverse of the crystal's electronic permittivity, and is half way between at 0.3 Å. Where a band edge is made of d levels whose shell isn't full, DD-RSH-CAM's gap can be far too wide: by 1 to 3 eV in the monoxides from MnO to NiO (Liu et al., 2020, J. Phys.: Condens. Matter 32, 015502). In our tests it is 0.7 eV too wide in TiO₂, whose shell is empty, and in LiCoO₂, whose cobalt has no moment, it is 6.5 eV where HSE06 gives 4.2.", "The study in r²SCAN has these doubts. The closed shell at a charge of +1 came out unstable beside a stable open one, from whose structure it wasn't started. So a lower form or spin of it may have been missed, and its energy and levels aren't settled. By this method a hole also traps itself in the perfect crystal, by 0.60 eV, so no more than the rest of its depth binds it to the defect. The hybrid ran only on its structures, so a level beside a charge of +1 isn't settled here either.", "As the Fermi level rises through the gap, the defect's charge seems to go from +2 to 0, then −1. (+2/0) isn't settled, and came out 1.53 eV above the valence-band top and 5.58 eV below the conduction-band bottom. It takes more than one electron at once, but there the charge +1 lies 0.03 eV higher, so near that a negative U isn't shown. (0/−1) lies 1.93 eV above the valence-band top and 5.18 eV below the conduction-band bottom.", "Counting from the valence-band top, the study from r²SCAN's energies, in HSE06's gap of 5.7 eV, has (+2/0) unsettled at 0.55 eV; (0/−1) at 1.06 eV. That puts (0/−1) 4.67 eV below HSE06's conduction-band bottom. That study's energy at a charge of 0 isn't plain r²SCAN's, whose self-interaction tends to spread a carrier. The trapped hole's energy is taken from its orbital, as calculated in the same structure without that carrier. Not all of that study's levels are settled.", "At a charge of −1, it has 5 O at 2.09 to 2.50 Å, where Sr had 7 O at 2.50 to 2.92 Å (of which 3 O are now 3.28 to 3.39 Å away), and lies 0.8 Å off the site. At a charge of 0, with one unpaired electron and 80% of the atoms' spin on one O, it has 5 O at 2.10 to 2.40 Å, where Sr had 7 O at 2.50 to 2.92 Å (of which 3 O are now 3.33 to 3.46 Å away), and lies 0.9 Å off the site. At a charge of +2, with one unpaired electron and 67% of the atoms' spin on one O, it has 5 O at 2.06 to 3.04 Å, where Sr had 7 O at 2.50 to 2.92 Å (of which 2 O are now 3.03 to 3.49 Å away), and lies 0.8 Å off the site, and one O atom has moved 1.5 Å off its site, and two O have formed a bond of 1.39 Å.", "At a charge of +2, DD-RSH-CAM leaves a force of 2.7 eV/Å, net of any in the perfect cell, on an atom, so that state might gain up to some tenths of an eV by relaxing. With self-interaction taken out, the study in r²SCAN traps a hole 1.06 eV from the valence-band top, at a charge of 0. Methods can differ by half an eV or more on such a carrier, even on one structure.", "Another form of this crystal is 4 meV per atom lower, so this one may be unstable to a distortion that this supercell can't hold."]}, "run_times": {"this_property": ["Our DFT code, r²SCAN DFPT permittivity and Born charges with their ground state (10 atoms, 4×4×4 k-mesh, further k-points of its own for the field's response): 10 s on 16 vCPUs (AMD EPYC).", "Our DFT code, RPA@r²SCAN dielectric matrix at one q-point with its ground state (10 atoms, 4 k-points, 1,207 empty bands, 150 eV screening cutoff): 14 s on 16 vCPUs (AMD EPYC).", "Our DFT code, DD-RSH-CAM single point (10 atoms, 48 k-points): 27 s on 16 vCPUs (AMD EPYC).", "Our DFT code, DD-RSH-CAM's screened stand-in single point with band energies (10 atoms, 48 k-points, bands at 4 k-points): 57 s on 16 vCPUs (AMD EPYC).", "Our DFT code, r²SCAN single point (10 atoms, 4×4×4 k-mesh): 10 s on 4 vCPUs (AMD EPYC).", "Our DFT code, HSE06 single point with band energies (10 atoms, 48 k-points, bands at 4 k-points): 37 s on 16 vCPUs (AMD EPYC).", "Our DFT code, r²SCAN single point with band energies (10 atoms, 5×5×5 k-mesh, bands at 4 k-points): 11 s on 4 vCPUs (AMD EPYC).", "Our DFT code, r²SCAN DFPT Γ-point phonons, permittivity and Born charges with their ground state (10 atoms, 4×4×4 k-mesh, further k-points of its own for the field's response): 16 s on 16 vCPUs (AMD EPYC).", "pydefect, finite-size charge corrections, 29 runs: 2 to 5 s each on 4 vCPUs, summing to 83 s.", "Its runs, timed or not, include those on the perfect crystal, and the semilocal search for the defect's structures."]}}